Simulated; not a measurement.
{"title": "Co-reactant's ligand exchange, on amorphous InGaZnO₄ with 6.9 OH per nm²: first Ga(NMe₂)₃ monomer binds at O–H and loses NMe₂ as HNMe₂; and in this step H₂O replaces the grafted group's NMe₂ with OH, releasing HNMe₂", "sort": "co-reactant's ligand exchange", "process": "Steps of this sort occur in a co-reactant's half-cycle of atomic layer deposition. These molecules and this surface are one of many combinations that were calculated for comparison, and need not be a working process.", "equation": "O–Ga(NMe₂)₂* + H₂O → O–Ga(NMe₂)(OH)* + HNMe₂", "notation": "A star marks what is bound to the surface. The atoms before a grafted atom count the surface's hydrogens that its ligands have taken, and it may be bonded to more. NMe₂ is dimethylamido.", "surface": "amorphous InGaZnO₄ with 6.9 OH per nm², carrying the product of O–H* + Ga(NMe₂)₃ → O–Ga(NMe₂)₂* + HNMe₂. Its Ga atom is bonded to one O and one OH of the face's own", "molecules": ["Ga(NMe₂)₃, tris(dimethylamido)gallium", "H₂O, water", "HNMe₂, dimethylamine"], "series": [{"series": "on several surfaces: first Ga(NMe₂)₃ monomer binds at X–H and loses NMe₂ as HNMe₂; and in this step H₂O replaces the grafted group's NMe₂ with OH, releasing HNMe₂", "what_changes": "the surface", "here": "amorphous InGaZnO₄ with 6.9 OH per nm²"}, {"series": "on amorphous InGaZnO₄ with 6.9 OH per nm²: first M(NMe₂)₃ binds at O–H and loses NMe₂ as HNMe₂; and in this step H₂O replaces the grafted group's NMe₂ with OH, releasing HNMe₂", "what_changes": "the central atom M", "here": "Ga"}, {"series": "on amorphous InGaZnO₄ with 6.9 OH per nm²: first GaL₃ binds at O–H and loses L as HL; and in this step H₂O replaces the grafted group's L with OH, releasing HL", "what_changes": "the ligand L", "here": "NMe₂"}], "method": {"slab": "The slab was cut from a glass that the learned potential PET-MAD-S 1.6 quenched from the melt, and that r²SCAN+rVV10 relaxed to zero stress. Its lower part is held, and carries three split water molecules. That potential placed the water, and annealed the slab, and r²SCAN+rVV10 then chose among several forms. This is one patch of 1.2 nm² of one glass, whose sites differ from each other and from other patches'. For this record DFT relaxed all but the 49 held atoms of the slab's 123 (Ga₁₃In₁₂Zn₁₂C₄H₂₅N₂O₅₅), in a periodic cell of 10.83 by 10.76 Å at 88° (1.16 nm²) that is 27.5 Å high.", "dft": "Plane-wave PAW DFT in our DFT code, with a cutoff of 540 eV (around which the plane waves fade out), the Γ point alone, Gaussian smearing of 0.01 eV and a dipole correction. Each gas is one molecule in a box, at the same cutoff. Structures were converged on r²SCAN+rVV10's own forces, to 0.03 eV/Å unless a doubt says otherwise, by our optimiser, in which a learned potential only chooses the next point. Each energy is then a single point with a search for lower electronic states, magnetic ones included. The values in HSE06-D3(BJ), rev-vdW-DF2, RPBE and ωB97M-V are such single points on r²SCAN+rVV10's structures, and not those methods' own minima or saddles. RPBE has no dispersion term, so can put a state that dispersion binds, as it does a large adsorbed molecule, far too high.", "search": "Paths were searched with the potential PET-MAD (PET-MAD-S 1.6, learned from r²SCAN without spin), with D3(BJ) added. From 7 choices of reacting atoms it relaxed 203 poses with the bonds half made, tried to climb from 32 of them to saddles, and drove the bonds from 20 other starts, and found 31 paths, repeats included. The choices were of these sorts: at the grafted Ga, with the molecule's hydrogen going straight to the NMe₂; at the grafted Ga, with the molecule's proton passed on by an OH bonded to one Ga and one In; at the grafted Ga, with the molecule's proton passed on by an OH bonded to two Ga; at the grafted Ga, with the molecule's proton passed on by an OH bonded to two Zn. A second learned potential made 164 further searches for saddles and relaxed 200 poses of the adsorbed gas. 4 of the lowest paths were then tried in DFT. The record gives one that runs downhill from the gas if there is one, and otherwise the lowest, preferring those without side reactions. Each saddle has a negative curvature in DFT, and was followed down on both sides. A lower path, or another reaction altogether, may exist. Any barrier between the gas and the path's start wasn't searched for in DFT.", "zero_point_terms": "They are harmonic, from the vibrations of 17 atoms at and around the reacting bonds, with all the others held. Each is for r²SCAN+rVV10's own states, and needn't suit a method whose value is between others.", "warnings": "The optimiser's points go through the program's interface for dynamics, which can warn of a trajectory's energy whenever the search jumps to an unrelated structure. A real change of electronic state at a given structure shows against its single point, and is then listed as a doubt."}, "known_errors": ["This sort of step missed our check against measurements. Against 4 measured apparent activation energies, of silanes with silica's OH and of water with Al–CH₃, with zero-point terms added, r²SCAN+rVV10 was off by 0.27 eV on average (31% of their mean size), and too low in 2. On the same structures the error was 0.26 eV (30%) in HSE06-D3(BJ), 0.28 eV (33%) in rev-vdW-DF2, 0.48 eV (56%) in RPBE. Of 5 differences over 0.3 eV between those cases, r²SCAN+rVV10 had the right sign in 3, and was off by 0.45 eV (55%) on average. One reference was measured in supercritical CO₂, and one is our slope through two measured rates. No barrier of a metal precursor, or on a nitride, was checked. As a rough test of energies, one molecule's ligand exchanges in r²SCAN+rVV10 released this share of a whole cycle's measured heat, which includes the film's condensation: 72% for Al₂O₃.", "In 97 random steps of this kind, searched with one potential, a second search with twice the tries found a path more than 0.1 eV lower, or one with no barrier, in 16, where barriers averaged 0.9 eV. Three slower ones hadn't ended, and neither search can find a mechanism that wasn't among its routes.", "On our structures, mostly of non-metals, VASP's single points repeated 133 of r²SCAN+rVV10's barriers to 0.008 eV on average (1% of their mean size), and 159 reaction energies to 0.012 eV (1%). A finer k-mesh moved such values by under 0.01 eV on average (under 1%), and by 0.17 eV at most.", "Energies are electronic ones, extrapolated to no smearing, with no zero-point, thermal or entropy terms and no spin–orbit coupling. They hold for this slab and coverage, and the slab's size wasn't varied for this case."], "doubts": ["Some of these results are doubtful; see the notes after them."], "reacting_bonds": {"site_and_mechanism": "at the grafted Ga, with the molecule's hydrogen going straight to the NMe₂", "bonds_to_form": ["H125–N107", "Ga105–O124"], "bonds_to_break": ["O124–H125"], "bonds_free_to_break_or_stay": ["Ga105–N107"]}, "outcome": "One saddle was found on the path.", "values": [{"quantity": "barrier", "definition": "The energy of the saddle less that of the adsorbed complex. The path itself starts 0.48 eV above the latter, and no barrier between those two was calculated.", "eV": {"r²SCAN+rVV10": 0.68, "HSE06-D3(BJ)": 0.77, "rev-vdW-DF2": 0.68, "RPBE": 0.56, "ωB97M-V": 0.79}, "agreement": "The slab's 4 methods with dispersion span 0.11 eV, or 16% of r²SCAN+rVV10's value.", "zero_point_term_to_add_eV": {"r²SCAN+rVV10": -0.11}}, {"quantity": "saddle's energy from the gas", "definition": "The energy of the saddle less that of the reactants apart. It's negative where the saddle lies below the gas's level.", "eV": {"r²SCAN+rVV10": 0.0, "HSE06-D3(BJ)": 0.16, "rev-vdW-DF2": 0.09, "RPBE": 0.35, "ωB97M-V": 0.16}, "agreement": "The slab's 4 methods with dispersion span 0.16 eV.", "zero_point_term_to_add_eV": {"r²SCAN+rVV10": -0.01}}, {"quantity": "reverse barrier", "definition": "The energy of the saddle less that of the path's end.", "eV": {"r²SCAN+rVV10": 0.53, "HSE06-D3(BJ)": 0.5, "rev-vdW-DF2": 0.45, "RPBE": 0.4, "ωB97M-V": 0.64}, "agreement": "The slab's 4 methods with dispersion span 0.19 eV, or 36% of r²SCAN+rVV10's value.", "zero_point_term_to_add_eV": {"r²SCAN+rVV10": -0.17}}, {"quantity": "adsorption energy", "definition": "The energy of the adsorbed complex less that of the reactants apart. It's negative where the gas binds, before it reacts. Only places near the reacting sites were searched.", "eV": {"r²SCAN+rVV10": -0.68, "HSE06-D3(BJ)": -0.62, "rev-vdW-DF2": -0.58, "RPBE": -0.22, "ωB97M-V": -0.63}, "agreement": "The slab's 4 methods with dispersion agree on the sign, and span 0.10 eV, or 15% of r²SCAN+rVV10's value. RPBE, without dispersion, has the same sign as r²SCAN+rVV10.", "zero_point_term_to_add_eV": {"r²SCAN+rVV10": 0.1}}, {"quantity": "reaction energy", "definition": "The energy of the products apart less that of the reactants apart. It's negative where the step releases energy. The surface after was relaxed from this path's end, and may not be in its lowest form.", "eV": {"r²SCAN+rVV10": -0.39, "HSE06-D3(BJ)": -0.34, "rev-vdW-DF2": -0.36, "RPBE": -0.82, "ωB97M-V": -0.36}, "agreement": "The slab's 4 methods with dispersion agree on the sign, and span 0.05 eV, or 13% of r²SCAN+rVV10's value. RPBE, without dispersion, has the same sign as r²SCAN+rVV10.", "zero_point_term_to_add_eV": {"r²SCAN+rVV10": 0.06}}, {"quantity": "reaction energy before anything leaves", "definition": "The energy of the path's end less that of the reactants apart.", "eV": {"r²SCAN+rVV10": -0.52, "HSE06-D3(BJ)": -0.35, "rev-vdW-DF2": -0.36, "RPBE": -0.05, "ωB97M-V": -0.48}, "agreement": "The slab's 4 methods with dispersion agree on the sign, and span 0.17 eV, or 33% of r²SCAN+rVV10's value. RPBE, without dispersion, has the same sign as r²SCAN+rVV10.", "zero_point_term_to_add_eV": {"r²SCAN+rVV10": 0.16}}, {"quantity": "desorption energy of what leaves", "definition": "The energy of the products apart less that of the path's end. It includes the surface's relaxation afterwards, and no barrier to it was searched for.", "eV": {"r²SCAN+rVV10": 0.14, "HSE06-D3(BJ)": 0.01, "rev-vdW-DF2": 0.0, "RPBE": -0.77, "ωB97M-V": 0.12}, "agreement": "The slab's 4 methods with dispersion span 0.14 eV, or 100% of r²SCAN+rVV10's value. RPBE, without dispersion, has the opposite sign to r²SCAN+rVV10.", "zero_point_term_to_add_eV": {"r²SCAN+rVV10": -0.09}}], "rate_constants": {"about": "log₁₀ of rates in s⁻¹ over one saddle at one site, by harmonic transition-state theory. Each takes its method's energies, and r²SCAN+rVV10's quantum vibrations of the atoms that the zero-point terms cover, with those under 50 cm⁻¹ raised to that. The spread is that of the methods with dispersion. It isn't the whole error, since tunnelling, other paths, anharmonic motion and the other atoms' entropy are left out. None is given where a barrier is too low for the theory, or from a molecule that the method binds by under 3kT. They haven't been checked against measurements, and aren't rates of growth or etching.", "tables": [{"of": "From the gas over the saddle. It's for a free site and an ideal gas at 1 Torr, and holds while adsorbed molecules mostly desorb again. None is given where they would mostly fill the site.", "rates": [{"celsius": 100, "log10_per_second": {"r²SCAN+rVV10": 2.8, "HSE06-D3(BJ)": 0.8, "rev-vdW-DF2": 1.6, "RPBE": -1.8, "ωB97M-V": 0.7}, "spread_in_decades": 2.1}, {"celsius": 200, "log10_per_second": {"r²SCAN+rVV10": 2.8, "HSE06-D3(BJ)": 1.2, "rev-vdW-DF2": 1.8, "RPBE": -0.9, "ωB97M-V": 1.1}, "spread_in_decades": 1.7}, {"celsius": 300, "log10_per_second": {"r²SCAN+rVV10": 2.8, "HSE06-D3(BJ)": 1.4, "rev-vdW-DF2": 2.0, "RPBE": -0.2, "ωB97M-V": 1.4}, "spread_in_decades": 1.4}, {"celsius": 400, "log10_per_second": {"r²SCAN+rVV10": 2.8, "HSE06-D3(BJ)": 1.6, "rev-vdW-DF2": 2.1, "RPBE": 0.2, "ωB97M-V": 1.6}, "spread_in_decades": 1.2}]}, {"of": "From the adsorbed complex over the saddle. The molecule can desorb instead, so this doesn't rank gases by how readily they react.", "rates": [{"celsius": 100, "log10_per_second": {"r²SCAN+rVV10": 4.9, "HSE06-D3(BJ)": 3.7, "rev-vdW-DF2": 5.0, "RPBE": 6.5, "ωB97M-V": 3.5}, "spread_in_decades": 1.5}, {"celsius": 200, "log10_per_second": {"r²SCAN+rVV10": 6.6, "HSE06-D3(BJ)": 5.6, "rev-vdW-DF2": 6.6, "RPBE": null, "ωB97M-V": 5.4}, "spread_in_decades": 1.2}, {"celsius": 300, "log10_per_second": {"r²SCAN+rVV10": 7.7, "HSE06-D3(BJ)": 6.9, "rev-vdW-DF2": 7.7, "RPBE": null, "ωB97M-V": 6.7}, "spread_in_decades": 1.0}, {"celsius": 400, "log10_per_second": {"r²SCAN+rVV10": 8.4, "HSE06-D3(BJ)": 7.7, "rev-vdW-DF2": 8.4, "RPBE": null, "ωB97M-V": 7.6}, "spread_in_decades": 0.8}]}]}, "notes": ["A separate search over sites and conformers found no product of this equation alone that lies more than 0.05 eV below this path's."], "states": {"about": "All of these are r²SCAN+rVV10's, unless a key names another method. An atom's number is its place in the cell, and a bonded neighbour is any atom within about 1.3 times the sum of the covalent radii, which at a saddle can be a mere contact. Energies count from the surface before the step, with any arriving gas far away. An imaginary wavenumber is from DFT's curvature along a direction that the optimiser's model gave, so its size is a lower limit. Stiff vibrations are the harmonic ones above 1300 cm⁻¹, of the atoms around the reacting bonds alone. A slab's gap and edges are those of the whole thin slab at its k-points, surface states and underside included, so they aren't the material's own. Where a molecule has no bound empty level, its LUMO is a state of its box. The dipole is the whole cell's, and is positive where its positive end is on top.", "in_order": [{"state": "the surface before the step", "is": "a minimum", "lengths_Å": {"Ga105–N107": 1.89}, "bonded_neighbours_Å": {"Ga105": "O97 1.82, O66 1.90, N107 1.89, N116 2.03", "N107": "C108 1.46, C106 1.47, Ga105 1.89"}, "bader_charges_e": {"Ga105": 1.8, "N107": -1.2}, "gap_eV": {"r²SCAN+rVV10": 1.78, "HSE06-D3(BJ)": 2.76}, "band_edges_from_the_vacuum_eV": {"r²SCAN+rVV10": {"highest_filled": -5.18, "lowest_empty": -3.4}, "HSE06-D3(BJ)": {"highest_filled": -5.83, "lowest_empty": -3.07}}, "dipole_e_Å": 0.03}, {"state": "the arriving gas", "is": "a molecule of H₂O", "lengths_Å": {"O124–H125": 0.96}, "stiff_vibrations_per_cm": [1642, 3811, 3913], "bonded_neighbours_Å": {"O124": "H125 0.96, H126 0.96", "H125": "O124 0.96"}, "bader_charges_e": {"O124": -1.13, "H125": 0.57}, "homo_lumo_gap_eV": {"r²SCAN+rVV10": 7.22, "HSE06-D3(BJ)": 7.97}}, {"state": "the adsorbed complex", "is": "a minimum off the path, the lowest that was found with the gas whole, which may lie at another site", "energy_eV": -0.68, "lengths_Å": {"O124–H125": 0.97, "H126–O97": 1.86, "H126–Ga83": 2.59}, "bonded_neighbours_Å": {"Ga83": "O97 1.84, O71 1.85, O67 1.85, O78 1.85", "O97": "Ga105 1.83, Ga83 1.84", "O124": "H125 0.97, H126 0.98", "H125": "O124 0.97", "H126": "O124 0.98"}, "bader_charges_e": {"Ga83": 1.92, "O97": -1.3, "O124": -1.21, "H125": 0.58, "H126": 0.61, "sum over the atoms from the gas": -0.02}, "gap_eV": {"r²SCAN+rVV10": 1.76, "HSE06-D3(BJ)": 2.73}, "dipole_e_Å": -0.17}, {"state": "the path's start", "is": "a minimum", "energy_eV": -0.2, "lengths_Å": {"H125–N107": 2.02, "Ga105–O124": 2.72, "O124–H125": 0.98, "Ga105–N107": 1.88}}, {"state": "the saddle", "is": "a saddle", "energy_eV": 0.0, "lengths_Å": {"H125–N107": 1.32, "Ga105–O124": 2.14, "O124–H125": 1.2, "Ga105–N107": 1.97}, "angles_deg": {"O124–H125–N107": 143, "Ga105–N107–H125": 75, "H125–O124–Ga105": 71, "N107–Ga105–O124": 71}, "imaginary_wavenumber_per_cm": 918, "bonded_neighbours_Å": {"Ga105": "O97 1.81, O66 2.04, O124 2.14, N107 1.97, N116 1.98", "N107": "H125 1.32, C106 1.45, C108 1.46, Ga105 1.97", "O124": "H126 0.96, H125 1.20, Ga105 2.14", "H125": "O124 1.20, N107 1.32"}, "bader_charges_e": {"Ga105": 1.85, "N107": -1.22, "O124": -1.23, "H125": 0.56}, "gap_eV": {"r²SCAN+rVV10": 1.85, "HSE06-D3(BJ)": 2.99}, "dipole_e_Å": -0.18}, {"state": "the path's end", "is": "a minimum", "energy_eV": -0.52, "lengths_Å": {"H125–N107": 1.02, "Ga105–O124": 1.87, "O124–H125": 2.08, "Ga105–N107": 2.07}, "bonded_neighbours_Å": {"Ga105": "O97 1.82, O124 1.87, O66 2.19, N116 2.00, N107 2.07", "N107": "H125 1.02, C106 1.47, C108 1.47, Ga105 2.07", "O124": "H126 0.96, Ga105 1.87", "H125": "N107 1.02"}, "bader_charges_e": {"Ga105": 1.88, "N107": -1.12, "O124": -1.26, "H125": 0.43}, "gap_eV": {"r²SCAN+rVV10": 1.85, "HSE06-D3(BJ)": 3.0}, "dipole_e_Å": -0.2}, {"state": "the surface after the step", "is": "a minimum", "lengths_Å": {"Ga105–O124": 1.82}, "stiff_vibrations_per_cm": [3581, 3831], "bonded_neighbours_Å": {"Ga105": "O97 1.81, O124 1.82, O66 1.88, N116 2.01", "O124": "H126 0.96, Ga105 1.82"}, "bader_charges_e": {"Ga105": 1.88, "O124": -1.24}, "gap_eV": {"r²SCAN+rVV10": 1.89, "HSE06-D3(BJ)": 3.03}, "band_edges_from_the_vacuum_eV": {"r²SCAN+rVV10": {"highest_filled": -5.43, "lowest_empty": -3.53}, "HSE06-D3(BJ)": {"highest_filled": -6.23, "lowest_empty": -3.2}}, "dipole_e_Å": -0.06}, {"state": "the leaving gas", "is": "a molecule of C₂H₇N", "lengths_Å": {"H125–N107": 1.01}, "bonded_neighbours_Å": {"N107": "H125 1.01, C108 1.45, C106 1.45", "H125": "N107 1.01"}, "bader_charges_e": {"N107": -1.03, "H125": 0.34}, "homo_lumo_gap_eV": {"r²SCAN+rVV10": 5.15, "HSE06-D3(BJ)": 5.61}}]}, "structures": {"about": "Positions in Å of the reacting groups and the atoms that hold them, with the vacuum along +z. The slab is periodic in its plane, so two bonded atoms may be printed a cell apart. The minima and saddles are r²SCAN+rVV10's.", "the path's start": "O66 6.47 5.86 16.32; O97 5.88 8.74 17.11; Ga105 5.93 7.05 17.79; C106 3.18 6.45 17.98; N107 4.43 6.37 18.70; C108 4.61 5.05 19.28; H109 2.36 6.05 18.59; H110 2.94 7.48 17.73; H111 3.16 5.88 17.02; H112 5.42 5.05 20.02; H113 4.84 4.25 18.55; H114 3.69 4.75 19.81; N116 7.76 6.61 18.41; O124 5.56 8.66 19.95; H125 4.86 7.98 19.83; H126 5.49 9.21 19.16", "the saddle": "O66 6.48 5.92 16.44; O97 5.89 8.79 17.12; Ga105 6.00 7.19 17.96; C106 3.20 6.43 17.95; N107 4.44 6.24 18.69; C108 4.64 4.86 19.09; H109 2.36 5.93 18.45; H110 2.96 7.49 17.87; H111 3.25 6.03 16.93; H112 5.38 4.81 19.90; H113 5.01 4.22 18.27; H114 3.71 4.42 19.47; N116 7.85 6.66 18.47; O124 5.56 7.95 19.91; H125 4.73 7.15 19.60; H126 5.23 8.85 19.85", "the path's end": "O66 6.50 5.97 16.54; O97 5.95 8.83 17.15; Ga105 6.09 7.34 18.20; C106 3.42 6.25 17.65; N107 4.51 6.06 18.62; C108 4.80 4.64 18.87; H109 2.57 5.61 17.88; H110 3.09 7.29 17.67; H111 3.79 6.05 16.65; H112 5.45 4.55 19.74; H113 5.32 4.23 18.00; H114 3.88 4.08 19.05; N116 7.95 6.67 18.53; O124 5.67 8.01 19.89; H125 4.26 6.52 19.50; H126 5.73 8.96 19.91"}, "notes_on_the_results": {"doubts": ["The path's start lies 0.48 eV above the adsorbed complex. No path up to it was converged, so a higher saddle may lie there. Or a much easier way may start from that complex.", "Another proposed path, which might be lower, came to nothing in DFT. The path has a hump, at which no saddle was found."]}, "run_times": ["search for the lowest product with the learned potential PET-MAD and D3(BJ), 2 runs (126 to 133 atoms): 425 to 799 s each on 16 vCPUs (AMD EPYC, Intel Xeon).", "first guesses at the step's saddles with the learned potential PET-MAD and D3(BJ), 2 runs (126 to 133 atoms): 474 to 657 s each on 16 vCPUs (AMD EPYC, Intel Xeon).", "relaxations with a learned potential, and not DFT, 3 runs (116 to 126 atoms): 28 to 47 s each on one shared H100.", "checks of the proposed structures with the learned potential PET-MAD and D3(BJ), 3 runs (126 to 133 atoms): 58 to 397 s each on 8 vCPUs (AMD EPYC).", "r²SCAN+rVV10 relaxation in our DFT code, with the learned potential PET-MAD choosing the steps, 15 runs (105 to 126 atoms): 42 to 322 s each on 16 vCPUs (AMD EPYC, Intel Xeon).", "r²SCAN+rVV10 single point in our DFT code, with a search for lower electronic states, 18 runs (105 to 126 atoms): 56 to 173 s each on 16 vCPUs (AMD EPYC, AMD EPYC 9R45, Intel Xeon).", "r²SCAN+rVV10 relaxation of a molecule in our DFT code, with the learned potential PET-MAD choosing the steps (28 atoms): 26 s on 16 vCPUs (AMD EPYC).", "r²SCAN+rVV10 single point of a molecule in our DFT code, with a search for lower electronic states (28 atoms): 31 s on 16 vCPUs (AMD EPYC).", "search for the step's paths with the learned potential PET-MAD and D3(BJ) (126 atoms): 3,949 s on 16 vCPUs (Intel Xeon).", "searches for saddles and their ends with a learned potential, and not DFT, 3 runs (126 atoms): 45 to 887 s each on one shared H100.", "turning groups about their bonds, with no energies: 4 s on 4 vCPUs (Intel Xeon).", "r²SCAN+rVV10 relaxation of a molecule in our DFT code, with the learned potential PET-MAD choosing the steps, 3 runs (3 to 10 atoms): 12 to 71 s each on 8 vCPUs (AMD EPYC, Intel Xeon).", "r²SCAN+rVV10 single point of a molecule in our DFT code, with a search for lower electronic states, 3 runs (3 to 10 atoms): 15 to 52 s each on 8 vCPUs (AMD EPYC, Intel Xeon).", "r²SCAN+rVV10 search for saddles and their ends in our DFT code, with the learned potential PET-MAD choosing the steps (126 atoms): 2,819 s on 16 vCPUs (AMD EPYC).", "rev-vdW-DF2 single point of a molecule in our DFT code, with a search for lower electronic states, 2 runs (3 to 10 atoms): 11 to 17 s each on 8 vCPUs (AMD EPYC).", "RPBE single point of a molecule in our DFT code, with a search for lower electronic states, 2 runs (3 to 10 atoms): 6 to 11 s each on 8 vCPUs (AMD EPYC).", "HSE06-D3(BJ) single point of a molecule in our DFT code, with a search for lower electronic states, 2 runs (3 to 10 atoms): 12 to 21 s each on 8 vCPUs (AMD EPYC).", "ωB97M-V single point of a molecule in our DFT code, with a search for lower electronic states, 2 runs (3 to 10 atoms): 34 to 52 s each on 8 vCPUs (AMD EPYC).", "rev-vdW-DF2 single point in our DFT code, with a search for lower electronic states (123 atoms): 99 s on 16 vCPUs (Intel Xeon).", "RPBE single point in our DFT code, with a search for lower electronic states (123 atoms): 37 s on 16 vCPUs (AMD EPYC).", "HSE06-D3(BJ) single point in our DFT code, with a search for lower electronic states (123 atoms): 19 s on one H100.", "ωB97M-V single point in our DFT code, with a search for lower electronic states (123 atoms): 29 s on one H100.", "rev-vdW-DF2 single points on 4 structures in our DFT code, with a search for lower electronic states (126 atoms): 555 s on 16 vCPUs (Intel Xeon).", "RPBE single points on 4 structures in our DFT code, with a search for lower electronic states (126 atoms): 173 s on 16 vCPUs (AMD EPYC).", "HSE06-D3(BJ) single points on 4 structures in our DFT code, with a search for lower electronic states (126 atoms): 84 s on one H100.", "ωB97M-V single points on 4 structures in our DFT code, with a search for lower electronic states (126 atoms): 164 s on one H100.", "r²SCAN+rVV10 force constants by finite differences in our DFT code, 5 runs (116 to 126 atoms): 377 to 1,576 s each on 16 vCPUs (AMD EPYC, Intel Xeon).", "r²SCAN+rVV10 force constants by finite differences in our DFT code, 2 runs (3 to 10 atoms): 35 to 159 s each on 8 vCPUs (AMD EPYC)."]}